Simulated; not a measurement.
{"formula": "ReP3", "space_group": "Pnma", "property": "Seebeck coefficient against doping and temperature", "of": {"carriers": "holes"}, "method": {"name": "Boltzmann equation at a constant relaxation time, on r²SCAN's bands with spin–orbit coupling", "program": "The DFT code and BoltzTraP2 26.3.1", "known_error": "In our tests on six undoped semimetals at 300 K, it had the wrong sign in four, and missed the measured coefficients by 9 to 177 μV/K. In later tests with the DFT code on ScAs and WSi₂, whose bands overlap by over 1 eV, it had the right signs, and missed their small coefficients by up to 7 μV/K. In our tests on 18 doped crystals with gaps under 1 eV in r²SCAN, it missed 76 measured coefficients by 24 μV/K in the median, and nine in ten by under 100. Our checks add no k-points between the lines that a note describes, so a value can occasionally be off by several times what they show, above all where many bands cross near an edge, as in a supercell."}, "notes": ["Each mass is that of one parabolic band with as many holes and the same conductivity or Seebeck coefficient. Those are of the holes alone, and count the undoped crystal's own among them.", "The values without an axis are for grains of all orientations side by side.", "While one sign of carrier conducts, the coefficient depends on how the relaxation time changes with energy, and not on its length. The second set of values has scattering in proportion to the density of states, which in doped crystals missed measurements by more, nearly always falling short, and sometimes had the wrong sign.", "Doping only moves the Fermi level in the static crystal's bands, which is crude at 10²¹ per cm³. Phonon drag and polarons are left out, and whether the crystal can be so doped or so heated isn't calculated.", "The remaining notes are on the crystal's structure and ground state.", "The ground state's two gaps alone don't show whether spin–orbit coupling has inverted the bands.", "With spin–orbit coupling a gap in r²SCAN is usually too narrow, unless the bands are inverted, so it needn't be nearer the real one than the gap without."], "caution": "Some of these results are doubtful; see the notes after them.", "structure": {"cell": {"a": 15.386, "b": 3.147, "c": 5.13}, "sites": [["Re", "4c", 0.1502, 0.25, 0.1505], ["P", "4c", 0.0129, 0.25, 0.3536], ["P", "4c", 0.2934, 0.25, 0.9789], ["P", "4c", 0.3821, 0.25, 0.323]], "relaxed_in": "r²SCAN", "starting_structure": "a calculated one from the Materials Project"}, "values": {"net_doping_per_cm3": [1e+18, 1e+19, 1e+20, 1e+21], "seebeck_coefficient_microvolt_per_K": {"300 K": [116, 166, 89, 39], "600 K": [-31, 26, 151, 78], "900 K": [-50, -36, 76, 113]}, "seebeck_coefficient_with_scattering_by_density_of_states_microvolt_per_K": {"300 K": [174, 77, -1, 4], "600 K": [83, 81, 34, 8], "900 K": [52, 52, 49, 18]}, "seebeck_coefficient_by_axis_microvolt_per_K": {"a": {"300 K": [108, 151, 69, 15], "600 K": [13, 52, 115, 33], "900 K": [0, 8, 72, 61]}, "b": {"300 K": [102, 166, 121, 54], "600 K": [-172, -94, 192, 105], "900 K": [-153, -137, 30, 143]}, "c": {"300 K": [147, 200, 102, 41], "600 K": [21, 77, 170, 82], "900 K": [11, 24, 121, 116]}}, "conductivity_over_relaxation_time_1e18_per_ohm_m_s": {"300 K": [0.17, 0.67, 3.6, 19], "600 K": [1.3, 1.4, 3.3, 18], "900 K": [3.8, 3.8, 4.3, 17]}, "conductivity_over_relaxation_time_by_axis_1e18_per_ohm_m_s": {"a": {"300 K": [0.32, 1.2, 5.3, 14], "600 K": [1.8, 1.9, 4.3, 13], "900 K": [3.9, 3.9, 4.6, 12]}, "b": {"300 K": [0.075, 0.29, 1.7, 21], "600 K": [0.98, 0.95, 2.0, 20], "900 K": [4.0, 3.9, 3.9, 19]}, "c": {"300 K": [0.12, 0.51, 3.9, 22], "600 K": [1.2, 1.3, 3.5, 22], "900 K": [3.6, 3.7, 4.5, 21]}}, "undoped_seebeck_coefficient_microvolt_per_K": {"300 K": 5, "600 K": -37, "900 K": -51}, "undoped_seebeck_coefficient_with_scattering_by_density_of_states_microvolt_per_K": {"300 K": 168, "600 K": 83, "900 K": 52}, "undoped_seebeck_coefficient_by_axis_microvolt_per_K": {"a": {"300 K": 5, "600 K": 8, "900 K": -1}, "b": {"300 K": -28, "600 K": -180, "900 K": -155}, "c": {"300 K": 27, "600 K": 14, "900 K": 9}}, "undoped_conductivity_over_relaxation_time_1e18_per_ohm_m_s": {"300 K": 0.15, "600 K": 1.3, "900 K": 3.8}, "undoped_conductivity_over_relaxation_time_by_axis_1e18_per_ohm_m_s": {"a": {"300 K": 0.28, "600 K": 1.8, "900 K": 3.9}, "b": {"300 K": 0.063, "600 K": 0.99, "900 K": 4.0}, "c": {"300 K": 0.1, "600 K": 1.2, "900 K": 3.6}}, "undoped_carriers_of_each_sign_per_cm3": {"300 K": 1.1e+18, "600 K": 1.9e+19, "900 K": 7.6e+19}, "fermi_level_below_the_valence_band_top_eV": {"300 K": [-0.02, 0.03, 0.14, 0.34], "600 K": [0.0, 0.01, 0.1, 0.33], "900 K": [0.02, 0.02, 0.07, 0.3]}, "conductivity_mass_in_electron_masses": {"300 K": [0.36, 0.43, 0.77, 1.5], "600 K": [0.72, 0.73, 0.91, 1.5], "900 K": [1.1, 1.1, 1.1, 1.6]}, "seebeck_mass_in_electron_masses": {"300 K": [0.31, 0.35, 0.68, 1.3], "600 K": [0.6, 0.62, 0.79, 1.4], "900 K": [0.92, 0.93, 1.0, 1.4]}, "highest_power_factor_over_relaxation_time_1e10_W_per_m_K2_s": {"300 K": 3.4, "600 K": 11, "900 K": 22}, "doping_at_that_power_factor_per_cm3": {"300 K": 3e+20, "600 K": 7e+20, "900 K": 1e+21}, "seebeck_coefficient_at_that_power_factor_microvolt_per_K": {"300 K": 64, "600 K": 92, "900 K": 113}, "with_a_coefficient_of_at_least_100_microvolt_per_K": {"highest_power_factor_over_relaxation_time_1e10_W_per_m_K2_s": {"300 K": 2.5, "600 K": 11}, "doping_at_that_power_factor_per_cm3": {"300 K": 6e+19, "600 K": 5e+20}, "seebeck_coefficient_at_that_power_factor_microvolt_per_K": {"300 K": 100, "600 K": 101}}, "gap_of_these_bands_eV": 0.11}, "ground_state": {"method": "r²SCAN", "program": "dft", "energy_above_hull_meV_per_atom": 13, "magnetic_order": "none"}, "notes_on_the_results": {"notes": ["The undoped crystal's own electrons and holes change the coefficient by 10 μV/K or more up to 10¹⁸ per cm³ at 300 K, up to 10²⁰ at 600 K and up to 10²⁰ at 900 K, and the second set's often at heavier doping and lower temperature too. Those values, of which some even have their sign reversed, hang on the gap, and on giving electrons and holes the same relaxation time. r²SCAN usually makes a gap too narrow. HSE06 gives these bands a gap of 0.39 eV.", "The bands have a gap of 0.11 eV, against a gap of 0.24 eV without spin–orbit coupling. A narrow gap or an overlap can change much with the method, and these results with it.", "The sums count the calculated bands' states within 1.2 eV of the band edges, with BoltzTraP2's limit on the Fermi function's argument (fd._FD_XMAX) set to 60. For the second set, our script finds the mean squared velocity at each energy in bins of 0.005 meV, on up to eight randomly shifted k-meshes.", "BoltzTraP2 interpolated the bands from 902 k-points that symmetry leaves distinct, and misses further points near the edges by about 1 meV. The crystal's lattice planes lie up to 15.4 Å apart, so each k-point near a band edge was put on a line of 16 across the zone, at right angles to those planes. As a check, the sums were repeated with lines of half as many, and with a Fourier series that is smoother from one line to the next, and on a coarser mesh of the interpolated bands, each time with other random shifts. That changes the given tables of Seebeck coefficients and conductivities by 3% or less, with a coefficient's size taken as at least 86 μV/K and at most 500.", "The undoped values hang on the gap, and the coefficient above all on the assumption that electrons and holes have the same relaxation time. At 600 and 900 K the two sets disagree even in its sign, so the bands alone don't settle it.", "The highest power factor is sought among the dopings of 10¹⁷ to 10²¹ per cm³ that give the coefficient the carriers' own sign, and leave the Fermi level within 0.5 eV of the gap. At 900 K it is still rising at one of those limits. At 300 and 600 K its coefficient is under 100 μV/K in size, so the carriers' own conduction of heat would leave a poor thermoelectric.", "The remaining notes are on the crystal's structure and ground state.", "In r²SCAN, a gap as narrow as this crystal's is often half the real one, or less."]}, "run_times": {"this_property": ["r²SCAN+SOC single point with band energies, 4 runs (16 atoms, 80 k-points): from 21 s (bands at 21 k-points) to 68 s (bands at 106 k-points) on 16 vCPUs (Intel Xeon), summing to 2.8 min.", "r²SCAN+SOC single point with band energies, 3 runs (16 atoms, 80 k-points): from 45 s (bands at 220 k-points) to 4.0 min (bands at 221 k-points) on 16 vCPUs (Intel Xeon), summing to 5.6 min.", "BoltzTraP2, band interpolation and Boltzmann transport, 4 runs (16 atoms, 9 bands): from 25 s (544 irreducible k-points) to 43 s (902 irreducible k-points) on 4 vCPUs (AMD EPYC), summing to 2.0 min.", "Together these used 2.4 vCPU-hours."]}}